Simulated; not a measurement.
{"material": "amorphous Hf₇₂Sr₂₈ oxynitride with 18% N", "nominal_atomic_percent": {"Hf": 27.93, "N": 11.02, "O": 50.19, "Sr": 10.86}, "how_its_cells_were_made": "The learned potential PET-MAD-S 1.6 cooled 6 melts of about 100 atoms (starting temperature 4500 K) at 99 K/ps, with its pressure corrected to DFT's, to 45% of their starting temperature, and then to 300 K in a few ps. VASP, in r²SCAN+rVV10 without spin, then relaxed each glass's atoms and volume at 0 K. Springs kept the hot anions from pairing. So fast a quench leaves more disorder than a real glass has, and the composition may really crystallise or unmix.", "cell": "Number 6 of 6. One cell's values scatter about the glass's.", "atoms_in_the_cell": {"Hf": 27, "N": 10, "O": 49, "Sr": 10}, "structure": {"method": "A learned potential's quench, last relaxed in r²SCAN+rVV10 by our DFT code.", "cubic_cell_side_angstrom": 11.137, "positions_angstrom": {"Hf": [[0.69, 6.02, 6.99], [2.93, 5.1, 1.54], [8.69, 1.01, 7.19], [8.82, 3.04, 10.03], [6.42, 4.35, 8.2], [3.27, 2.13, 0.32], [6.26, 4.5, 0.38], [0.93, 0.74, 6.21], [1.42, 7.43, 9.94], [10.73, 0.22, 9.51], [8.71, 0.08, 1.54], [2.7, 1.79, 3.6], [4.64, 10.55, 1.83], [9.06, 4.3, 6.73], [7.46, 9.34, 8.21], [10.46, 9.18, 7.28], [0.74, 3.27, 8.73], [0.96, 10.7, 1.25], [10.47, 9.49, 4.03], [2.39, 9.04, 7.12], [3.6, 4.76, 9.47], [10.01, 2.01, 3.87], [8.06, 7.25, 5.97], [11.09, 7.67, 1.64], [2.91, 10.68, 9.54], [10.52, 4.86, 0.88], [6.03, 1.96, 2.95]], "N": [[4.26, 4.01, 0.23], [4.51, 4.18, 7.67], [1.02, 5.92, 1.81], [2.76, 0.5, 1.98], [9.99, 0.74, 5.63], [9.24, 10.47, 8.4], [1.17, 8.91, 0.15], [10.06, 1.95, 8.57], [0.73, 7.83, 7.89], [0.91, 10.59, 8.1]], "O": [[0.88, 2.31, 4.46], [5.14, 1.55, 1.21], [10.64, 0.41, 2.7], [6.83, 0.03, 7.42], [1.69, 5.28, 8.61], [4.26, 10.2, 10.96], [3.67, 10.57, 7.62], [6.51, 6.36, 0.9], [8.45, 1.37, 11.09], [8.89, 7.89, 7.97], [10.26, 10.72, 0.24], [3.72, 5.77, 3.13], [1.5, 0.7, 10.63], [8.66, 4.69, 8.74], [6.73, 3.11, 9.86], [11.06, 4.11, 7.07], [5.73, 5.62, 9.63], [3.98, 1.27, 9.66], [10.87, 6.54, 10.63], [4.48, 2.59, 4.13], [10.29, 3.62, 2.45], [9.88, 6.12, 6.07], [7.64, 2.78, 7.17], [9.19, 9.38, 2.45], [0.77, 9.67, 5.68], [3.01, 8.55, 9.04], [9.23, 8.97, 5.58], [6.54, 8.33, 6.73], [3.63, 8.29, 5.8], [9.18, 3.6, 4.85], [1.97, 6.02, 5.59], [2.31, 3.26, 10.0], [10.81, 3.57, 10.5], [7.2, 6.94, 4.27], [6.42, 3.78, 2.26], [4.56, 8.68, 2.3], [0.96, 9.33, 2.71], [6.83, 10.54, 1.32], [8.11, 1.45, 3.03], [2.68, 0.55, 5.23], [2.95, 6.3, 10.78], [2.37, 3.21, 2.02], [10.84, 7.55, 3.74], [8.49, 4.42, 0.36], [7.24, 5.42, 6.6], [6.88, 8.91, 9.95], [9.41, 6.55, 1.57], [5.42, 0.1, 3.59], [1.72, 2.07, 7.47]], "Sr": [[7.07, 8.2, 2.3], [0.44, 4.94, 4.06], [8.43, 6.76, 10.21], [4.1, 1.83, 7.09], [8.16, 5.07, 3.09], [2.62, 7.88, 3.67], [5.24, 10.06, 5.66], [4.87, 7.84, 10.8], [6.25, 0.56, 10.26], [4.55, 5.79, 5.47]]}}, "density": {"method": "The volume that VASP's r²SCAN+rVV10 gave after the learned potential's quench.", "known_error": "It was 4% from the measured density (root mean square) in 45 oxide glasses and dense films.", "g_per_cm3": 7.96}, "thermal_conductivity": {"method": "Calculated by the harmonic theory of Allen and Feldman, in r²SCAN+rVV10 without spin, by our plane-wave PAW DFT code. That relaxed the cell's atoms again at its volume, to 0.003 eV/Å, and found its force constants by perturbation theory, at 500 eV and Γ. They were interpolated to 4×4×4 wavevectors, with the long-ranged forces of the Born charges. A mode's diffusivity sums its couplings to the others by the heat flux, and we gave that sum's delta function a Gaussian's standard deviation of 1 meV, which is four spacings of the lower half of the modes. The modes have Bose–Einstein statistics, and the structure is frozen at every temperature. Anharmonicity, the long free paths of sound waves, any electrons' heat and a film's interfaces are left out.", "known_error": "It usually reads low, and it failed its check on films. For about 55 bulk oxide glasses at room temperature, it gave a median 0.8 of the measured value, and 0.65 to 1.1 for eight in ten. About a quarter of those were measured as diffusivities, which we multiplied by our own heat capacities. For 19 oxide and nitride films the median was 0.8 too, but that range was 0.5 to 1.6, and it predicted the changes between one laboratory's films no better than assuming none. In–Zn and In–Ga–Zn oxides read 0.45 to 0.75, and no oxide of Hf or Zr could be checked. Other temperatures are nearly unchecked, and the cold values can be much lower still, as Si₃N₄'s was at 100 K.", "at_300_k_w_per_m_k": 0.708, "along_x_y_and_z_at_300_k_w_per_m_k": [0.678, 0.726, 0.72], "by_temperature_w_per_m_k": {"100 K": 0.385, "150 K": 0.506, "200 K": 0.596, "250 K": 0.662, "300 K": 0.708, "400 K": 0.767, "500 K": 0.799, "600 K": 0.818}}, "dielectric_response": {"method": "Perturbation theory in r²SCAN+rVV10 by our DFT code, on a shifted 2×2×2 mesh, with the ions' part from the harmonic modes at Γ. One soft mode can dominate that part in a cell.", "known_error": "These weren't themselves checked against measurements. In 356 oxide cells both constants were a median 2% above those of a method in VASP, whose static constant erred by about 25% against measured oxides. That one was 1.6 to 1.8 times too high for five of nine films with much La or Zr, and only 0.4 to 0.6 of the four highest measured constants, those of Nb₂O₅, SrTa₂O₆, LaLuO₃ and a bismuth borate.", "electronic_dielectric_constant": 4.23, "static_dielectric_constant": 18.4, "mean_born_charges_e": {"Hf": 4.53, "N": -2.95, "O": -2.43, "Sr": 2.64}}, "run_times": ["r²SCAN+rVV10 relaxation, perturbation theory with a field and Allen–Feldman sums in our DFT code (96 atoms): 840 s on 16 vCPUs (AMD EPYC)."]}